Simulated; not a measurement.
{"formula": "NaUCl5", "space_group": "C2/c", "property": "magnetic ground state among collinear orders", "method": {"name": "r²SCAN+U (U = 1 eV on uranium)", "program": "dft", "known_error": "On oxides and halides of Ce and uranium we have tested it on only two measured magnets, which are too few to give its error."}, "notes": ["The moments are spins alone, and a site's is that within a sphere whose radius is about 0.4 of its atom's shortest bond.", "The values with spin–orbit coupling rest on a further run, with no atom moved and the spins started along c. All the others leave it out. A small change in an actinide's spin doesn't show that the coupling matters little.", "The moments on uranium are the spins alone, without the orbital moment, which opposes the spin and is usually as large or larger. The real moments on uranium, and their order, may be quite different, or they may vanish.", "In our tests on UO₂, CeO₂ and CeF₃, the gap in r²SCAN+U was about 1 to 3 eV too narrow (against the measured gaps in Chen and Kaltsoyannis, J. Phys. Chem. C 126, 11426, 2022; Lukens et al., Chemical Science, 2023; and Itoh et al., Journal of Luminescence, 2009).", "With spin–orbit coupling a gap in r²SCAN+U is usually too narrow, so it needn't be nearer the real one than the gap without."], "caution": "Some of these results are doubtful; see the notes after them.", "structure": {"cell": {"a": 11.656, "b": 8.191, "c": 10.392, "beta": 116.49}, "sites": [["Na", "4e", 0, 0.475, 0.25], ["U", "4a", 0, 0, 0], ["Cl", "4e", 0, 0.115, 0.25], ["Cl", "8f", 0.0624, 0.296, 0.9681], ["Cl", "8f", 0.2377, 0.0793, 0.643]], "relaxed_in": "r²SCAN+U (U = 1 eV on uranium)", "starting_structure": "a calculated one from the Alexandria database"}, "values": {"magnetic_order": "antiferromagnetic", "kind_of_order_is_decided_in_this_method": false, "net_moment_μB_per_formula_unit": 0.0, "site_moments_μB": {"U": [1.87, -1.87]}, "with_spin_orbit": {"sizes_of_spin_moments_μB": {"U": 1.73}}, "without_it_on_the_same_k_points": {"sizes_of_spin_moments_μB": {"U": 1.87}}, "list_of_orders": [{"order": "the ground state's order (spins opposed in all of the U–U pairs at 5.20 Å and half at 7.12 Å)", "energy_meV_per_magnetic_atom": -0.1}, {"order": "spins opposed in half of the U–U pairs at 5.20 Å and 1/4 at 7.12 Å", "energy_meV_per_magnetic_atom": 0.0}, {"order": "spins opposed in half of the U–U pairs at 5.20 Å and half at 7.12 Å", "energy_meV_per_magnetic_atom": 0.0}, {"order": "parallel spins", "energy_meV_per_magnetic_atom": 0}]}, "ground_state": {"method": "r²SCAN+U", "program": "dft", "energy_above_hull_meV_per_atom": 38}, "notes_on_the_results": {"notes": ["By their coarse meshes of k-points, the list's energies can be several meV off.", "The lowest orders that were compared lie within 1 meV per magnetic atom of each other, so in this method the crystal would order only below about 10 K, if at all, unless other pairs of spins couple more strongly.", "The magnetic order is undecided, since the lowest states are too close to rank with confidence. One of them has a net moment of 2.0 μB per formula unit, and the values are for another. Spins are opposed in all of the U–U pairs at 5.20 Å and in half at 7.12 Å. The spins form alternating (001) layers, 4.7 Å apart. The pairs that Cl bridges at over 140° are U–Cl–U at 5.20 Å (140°), all opposed.", "This is the lowest state found from nine collinear starts. The list's distances and energies, per U, are from rougher runs with fewer k-points, on the structure relaxed from parallel spins. With the full k-points, and relaxed only where that promised a gain, this state lies 0.2 meV per U below parallel spins. Relaxing this order promised next to no gain, so its structure is the one to which the parallel start relaxed. The gap depends on the order: in r²SCAN+U and on the same k-points, another state, with a net moment of 2.0 μB per formula unit, has a gap that is 0.14 eV narrower. The list leaves out further states, from 0.0 up.", "The electrons with a U may settle in several states, and this is the lowest that a search found in this cell."]}}